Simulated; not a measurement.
{"formula": "Ba7BrClF12", "space_group": "P-6", "property": "effective masses", "method": {"name": "r²SCAN without spin–orbit coupling or phonons, as the bare bands' conductivity masses, averaged over each edge's carriers at 300 K", "program": "The DFT code and BoltzTraP2 26.3.1", "known_error": "We have no test on bands as narrow as its holes', whose masses depend strongly on the functional, and whose real carriers often hop as small polarons, while in our tests the electrons' masses of 12 semiconductors were 8% off HSE06's."}, "notes": ["A carrier's mass is the harmonic mean over directions.", "The distance to the next band is the least at one k-point, among the states within 0.1 eV of the edge.", "Values are capped at 50 mₑ. A heavier mass is only rough, and the interpolation's noise can make it far too light.", "The remaining notes are on the crystal's structure and ground state.", "The gap of a halide in r²SCAN is typically 25 to 35% too narrow, by our tests."], "values": {"electron_mass_mₑ": 0.65, "electron_masses_by_direction_mₑ": {"in the ab plane": 0.8, "along c": 0.48}, "electron_density_of_states_mass_mₑ": 0.66, "effective_density_of_conduction_states_at_300_K_per_cm3": 1.3e+19, "conduction_bottom_at": "Γ", "distance_to_the_next_conduction_band_eV": 0.63, "hole_mass_mₑ": 3.2, "hole_masses_by_direction_mₑ": {"in the ab plane": "over 50", "along c": 1.1}, "hole_density_of_states_mass_mₑ": 7.1, "effective_density_of_valence_states_at_300_K_per_cm3": 4.8e+20, "valence_top_at": "K", "distance_to_the_next_valence_band_eV": 0.11}, "structure": {"cell": {"a": 10.663, "c": 4.204}, "sites": [["Ba", "1a", 0, 0, 0], ["Ba", "3j", 0.4103, 0.1071, 0], ["Ba", "3k", 0.1078, 0.7128, 0.5], ["Br", "1c", "1/3", "2/3", 0], ["Cl", "1f", "2/3", "1/3", 0.5], ["F", "3j", 0.1213, 0.2759, 0], ["F", "3j", 0.4297, 0.3646, 0], ["F", "3k", 0.048, 0.4366, 0.5], ["F", "3k", 0.2138, 0.1144, 0.5]], "relaxed_in": "r²SCAN", "starting_structure": "a calculated one from the Materials Project"}, "ground_state": {"method": "r²SCAN", "program": "dft", "energy_above_hull_meV_per_atom": 3, "magnetic_order": "none"}, "notes_on_the_results": {"notes": ["The valence band comes within 0.02 eV of its top at Γ too.", "Holes, whose edge lies at K: 2800 mₑ in the ab plane and 1.07 along c, with a harmonic mean of 3.21. Their band comes within 0.02 eV of that edge at Γ, where the gap counts as direct. Their density-of-states mass, with all bands and valleys, is 7.13 mₑ. At the edge's own wavevector, the next band lies 0.24 eV lower. Among the states within 0.1 eV of the edge, that vertical distance falls to about 0.11 eV."]}, "run_times": {"this_property": ["r²SCAN single point with band energies, 5 runs (21 atoms, 54 k-points): from 16 s (bands at 24 k-points) to 71 s (bands at 320 k-points) on 16 vCPUs, summing to 3.3 min.", "r²SCAN single point with band energies (21 atoms, 54 k-points, bands at 1 k-point): 25 s on 4 vCPUs (Intel Xeon).", "BoltzTraP2, band interpolation and Boltzmann transport (21 atoms, 4 bands, 236 irreducible k-points): 4 s on 4 vCPUs (AMD EPYC).", "Together these used 54 vCPU-minutes."]}}